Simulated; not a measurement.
{"formula": "Ca5(PO4)3Cl", "space_group": "P6_3/m", "property": "refractive index and optical absorption", "method": {"name": "r²SCAN by independent particles, moved to HSE06's gap, without excitons, local fields, phonons or spin–orbit coupling", "program": "dft", "known_error": "In our tests on 54 crystals with direct gaps over 1.2 eV, it missed the refractive index measured below the gap by 3% on average, while Abbe numbers were about a quarter too high, and absorption near the edge was often only half the measured."}, "notes": ["The onsets share the error of HSE06's gap. In our tests on 19 crystals other than halides to which it gave over 6 eV, HSE06 missed the measured gap, mostly an edge of absorption, by 0.65 eV on average, and was usually too narrow.", "The remaining notes are on the crystal's structure and ground state.", "The gap in r²SCAN is typically 20 to 30% too narrow, by our tests."], "structure": {"cell": {"a": 9.709, "c": 6.674}, "sites": [["Ca", "4f", "1/3", "2/3", 0.0046], ["Ca", "6h", 0.2627, 0.0167, 0.25], ["P", "6h", 0.4121, 0.3792, 0.25], ["O", "6h", 0.1458, 0.6472, 0.25], ["O", "6h", 0.5344, 0.131, 0.25], ["O", "12i", 0.0855, 0.3554, 0.5644], ["Cl", "2b", 0, 0, 0]], "relaxed_in": "r²SCAN", "starting_structure": "a calculated one from the Materials Project"}, "values": {"refractive_index_at_long_wavelengths": 1.69, "electronic_permittivity": 2.85, "refractive_index_at_589_nm": 1.7, "refractive_index_at_589_nm_by_polarisation": {"across c": 1.7, "along c": 1.71}, "birefringence_at_long_wavelengths": 0.01, "birefringence_at_589_nm": 0.01, "abbe_number": 68, "onset_of_direct_absorption_at_1_per_μm_eV": 7.75, "onset_above_band_gap_eV": 0.59, "onset_of_direct_absorption_at_10_per_μm_eV": 8.28, "direct_absorption_at_589_nm_per_μm": 0, "efficiency_of_an_ideal_solar_cell_0.5_μm_thick_by_direct_absorption_percent": 0.0}, "measured": ["Measured: refractive index 1.664 (chlorapatite, hexagonal, at 589 nm, along c).", "Measured: refractive index 1.667 (chlorapatite, hexagonal, at 589 nm, in the basal plane).", "Measured: refractive index 1.665 (chlorapatite, hexagonal, at 589 nm, along c).", "Measured: refractive index 1.6675 (chlorapatite, hexagonal, at 589 nm, along c, synthetic).", "Measured: refractive index 1.668 (chlorapatite, at 589 nm, in the basal plane, natural mineral).", "Measured: refractive index 1.6684 (chlorapatite, hexagonal, at 589 nm, in the basal plane, synthetic).", "Measured on Ca5(PO4)3Cl (chlorapatite): size of the birefringence 0.0009 (at 589 nm, synthetic).", "Measured on Ca5(PO4)3Cl (chlorapatite): size of the birefringence 0.001."], "ground_state": {"method": "r²SCAN", "program": "dft", "energy_above_hull_meV_per_atom": 0, "magnetic_order": "none"}, "notes_on_the_results": {"notes": ["Every transition is moved up by 0.99 eV, which makes the least direct gap 7.32 eV, as in HSE06. The band gap in HSE06 is 7.17 eV, and without phonons nothing is absorbed between the two.", "The transition across r²SCAN's least direct gap, at Γ, is forbidden or nearly so: its Kane energy 2|p|²/m is under 0.01 eV. The first transition at that point whose mean Kane energy is 1 eV or more lies 0.44 eV higher.", "Direct absorption that is under 1 per μm, but can still matter in a thick piece, begins at the least direct gap of 7.32 eV.", "Some polarisation reaches 1 per μm at 7.64 eV, and at 7.77 eV all of them do, a spread of 0.13 eV. By axis, it is first reached at 7.77 eV across c and 7.64 eV along c.", "Up to 14 eV, the mean ε₂, smoothed by 0.1 eV, has peaks of 4.0 at 9.5 eV and 4.2 at 10.5 eV."]}, "run_times": {"this_property": ["HSE06 single point with band energies (42 atoms, 12 k-points, bands at 4 k-points): 46 s on 16 vCPUs (AMD EPYC).", "r²SCAN single point with independent-particle optics (42 atoms, 45 k-points, 322 bands, k·p interpolation between the k-points): 2.9 min on 4 vCPUs (AMD EPYC).", "r²SCAN single point with independent-particle optics (42 atoms, 45 k-points, 1 k-point for the optics, 133 empty bands): 19 s on 16 vCPUs (AMD EPYC).", "Together these used 29 vCPU-minutes."]}}